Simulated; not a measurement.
{"formula": "AmNbO4", "space_group": "P2/c", "property": "refractive index and optical absorption", "method": {"name": "r²SCAN by independent particles, moved to HSE06's gap, without excitons, local fields, phonons or spin–orbit coupling", "program": "dft", "known_error": "In our test on PbTe, whose gap spin–orbit coupling nearly closes, this method falsely made it a solar cell of 28% efficiency."}, "notes": ["Spin–orbit coupling, which is left out, splits a partly filled f shell, and may change the gap and this spectrum markedly.", "The onsets share the error of HSE06's gap. We have no test on such magnets, and in our tests on four magnetic dioxides of actinides HSE06 missed the measured gap by 0.3 eV on average.", "Coordinates of k are in the reciprocal axes of the conventional cell.", "The remaining notes are on the crystal's structure and ground state.", "Nearly all the compounds of Am from which the hull is built are copies of like elements' compounds, so a missing competing phase is likelier than usual.", "A partly filled 5f shell has several states in r²SCAN, and a calculation can end in one that is up to 0.1 eV per atom above the lowest, with another gap and another ranking of the magnetic orders. In our tests against measurement, r²SCAN bound trivalent americium too weakly, by about 0.8 eV for each Am atom, and tetravalent by 0.4. So it can make americium divalent where it really isn't.", "The ground state's moments on americium are the spins alone, without the orbital moments that spin–orbit coupling brings. In trivalent americium, the usual kind, the orbital moment cancels the spin, so americium may really have no moment.", "r²SCAN puts the filled 5f levels of americium too high and the empty ones too low, so the real gap may be much wider than r²SCAN's, as it was by 1.5 to 2 eV in our tests of three dioxides.", "The ground state's two gaps alone don't show whether spin–orbit coupling has inverted the bands.", "With spin–orbit coupling a gap in r²SCAN is usually too narrow, unless the bands are inverted, so it needn't be nearer the real one than the gap without.", "r²SCAN can choose the wrong magnetic order, or give one to a crystal that really has none."], "caution": "Some of these results are doubtful; see the notes after them.", "structure": {"cell": {"a": 5.225, "b": 5.543, "c": 5.412, "beta": 95.73}, "sites": [["Am", "2e", 0, 0.2412, 0.25], ["Nb", "2f", 0.5, 0.6983, 0.25], ["O", "4g", 0.2609, 0.0841, 0.6019], ["O", "4g", 0.2698, 0.4419, 0.981]], "relaxed_in": "r²SCAN", "starting_structure": "a guess, made by putting other elements into another crystal's structure, with its cell estimated from like compounds, by learned potentials and a fit to DFT's volumes"}, "values": {"refractive_index_at_long_wavelengths": 2.13, "electronic_permittivity": 4.54, "refractive_index_at_589_nm": 2.18, "refractive_index_at_589_nm_by_polarisation": {"at 14° from c": 2.12, "along b": 2.15, "at 19° from a": 2.27}, "birefringence_at_long_wavelengths": 0.138, "birefringence_at_589_nm": 0.149, "abbe_number": 31, "onset_of_direct_absorption_at_1_per_μm_eV": 3.37, "onset_above_band_gap_eV": 0.01, "onset_of_direct_absorption_at_10_per_μm_eV": 4.77, "direct_absorption_at_589_nm_per_μm": 0, "efficiency_of_an_ideal_solar_cell_0.5_μm_thick_by_direct_absorption_percent": 1.4}, "ground_state": {"method": "r²SCAN", "program": "dft", "energy_above_hull_meV_per_atom": 6, "magnetic_order": "antiferromagnetic"}, "notes_on_the_results": {"notes": ["Spin–orbit coupling takes much of r²SCAN's gap, so this spectrum, which lacks it, may be far from the real one.", "Every transition is moved up by 2.57 eV, which makes the least direct gap 3.37 eV, as in HSE06. That is also its band gap, to within 0.02 eV.", "The transition across r²SCAN's least direct gap, at the zone-boundary point k = (0, 0.5, 0.5), is weak: its Kane energy 2|p|²/m is 0.01 eV, as a mean over polarisations. No transition at that point up to 3.0 eV higher has a mean Kane energy of 1 eV.", "The polarisations' onsets lie close together: their spread, from where one reaches 1 per μm to where all do, is 0.06 eV.", "Up to 10 eV, the mean ε₂, smoothed by 0.1 eV, has peaks of 0.60 at 3.5 eV, 0.19 at 4.2 eV, 2.3 at 5.3 eV and 6.3 at 7.9 eV.", "The shift exceeds the gap that it corrects, so the strength of the absorption near the edge is uncertain. Where that absorption is strong, the index is uncertain too, even at long wavelengths. In a magnet one shift for all transitions is crude, and those within an ion's own shell, which colour many such crystals, are missing. With Am, spin–orbit coupling could lower the edge by anything from almost nothing to about 1.2 eV, and no value from this spectrum is corrected for that. If p, d or f levels of Am form a band edge, spin–orbit coupling mixes them, which can brighten a weak or forbidden transition, though not one that parity forbids. r²SCAN misplaces the f levels of Am, so the transitions from or to them are unreliable.", "The remaining notes are on the crystal's structure and ground state.", "The crystal lies 6 meV per atom above another structure of this formula, one built by analogy with a form of NdNbO₄, in space group C2/c."]}, "run_times": {"this_property": ["HSE06 single point with band energies, 2 runs (12 atoms, 54 k-points, bands at 7 k-points, spin-polarised): 99 s to 5.2 min each on 16 vCPUs.", "PBEsol+U single point, 2 runs (12 atoms, 3×3×3 k-mesh, spin-polarised): 14 to 22 s each on 4 vCPUs (Intel Xeon).", "PBEsol+U search for the lowest filling of the orbitals (12 atoms, 3×3×3 k-mesh, spin-polarised, light settings): 48 s on 4 vCPUs (Intel Xeon).", "r²SCAN single point with independent-particle optics, 2 runs (12 atoms, 240 k-points, spin-polarised): 67 s (1 k-point for the optics, 50 empty bands) and 2.7 min (69 empty bands, k·p interpolation between the k-points) on 16 vCPUs.", "Together these used 2.9 vCPU-hours."]}}